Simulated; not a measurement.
{"title": "A matched pair for the selective deposition of HfO₂: HfCl₄, with SiMe₃(NMe₂) as the inhibitor, on Cl-covered Cu and on SiO₂", "precursor": "HfCl₄ [hafnium tetrachloride]", "inhibitor": "SiMe₃(NMe₂) [(dimethylamino)trimethylsilane]", "co-reactant": "H₂O [water]", "series": ["Selective deposition: HfCl₄ [hafnium tetrachloride], after SiMe₃(NMe₂) [(dimethylamino)trimethylsilane], on two surfaces. The first is each member in turn, and the second is amorphous SiO₂ with 4.1 OH per nm²"], "method": "Plane-wave PAW DFT, on periodic slabs. Learned potentials quenched any glass and proposed the poses and paths, and r²SCAN+rVV10 refined the lowest, so it gives the structures, bond lengths and charges. The other functionals' energies are single points on those structures, with hybrids only where the slab has a gap. A lower pose or path may exist, and only a few sorts of first reaction were searched. On a layer those were up to three sorts at what is left of the surface, and one attack on the inhibitor.", "known_errors": "Such calculations failed our test of whether they predict a measured selectivity. A kinetic rule, which we fixed beforehand, turned their energies into a call of growth on one surface, on the other, or with no selectivity. It was right for 22 of 50 published cases (44%), where always saying “no selectivity” is right for 25. Of the 25 selective cases it got 6 and had 3 backwards, and it called 9 of the other 25 selective. Where all the functionals agreed it was right for 19 of 38. On 24 further cases it got 11, as does that same guess. This tests the slabs, the energies and that rule together, and says nothing of any one energy's accuracy. The simpler comparisons of rates that are given here weren't tested themselves, and neither they nor the methods' agreement should be read as a forecast of whether or where a film grows. Each surface is one small, ideal patch, which is taken to stay as it is. A rate is that of the most reactive site that was found, however scarce, so a face with few such sites can seem as reactive as one with many. Steps, grain boundaries, dirt, later reactions, the precursor's decomposition in the gas and the growth of nuclei are left out, so a ratio of first steps' rates isn't a film's selectivity. This method's transition states missed our check against measurements: r²SCAN+rVV10 put 18 of 19, mostly of small molecules on silicon and metals, lower against the gas than experiments do, and was off by 0.38 eV on average (76% of their mean size, or 3.7 decades in a rate at 250 °C), and rev-vdW-DF2 by 0.30 eV (59%). A second check judged r²SCAN+rVV10's mean errors by pass marks that we fixed beforehand. Its measurements are mostly of small molecules, and its desorptions mostly of weakly bound ones, near 200 K. The 55 free-energy barriers to desorption from metals were 22% off, mostly too high, which passes, but is no better than guessing one value for all (rev-vdW-DF2 was 30% off, mostly too low, and misses). Without Au and Ag r²SCAN+rVV10's error is 32%, which would miss. The 31 on bare oxides and graphite were 18% off, which passes (rev-vdW-DF2 was 29% off, and misses). The 20 prefactors of desorption were 1.5 decades off, mostly too high, which only just passes, but is no better than guessing one value for all. The 16 free-energy barriers to a first reaction on metals were 26% off, mostly too low, which misses (rev-vdW-DF2 was 26% off, mostly too low, and misses). The 14 free-energy barriers to a layer's decomposition on metals were 51% off, mostly too high, which misses, and is no better than guessing one value for all (rev-vdW-DF2 was 50% off, and misses). The worst was four times too high, in a perfect layer that left its fragments no free site, and 3 more layers gave no value. The 10 chances that a precursor reacts at a collision were 4.2 decades off, too high in 8, which misses, and is no better than guessing one value for all (rev-vdW-DF2 was 4.0 decades off, too high in 8, and misses). About half of those references are our estimates from the dose that saturates a face, whereas the calculation is for its best site. The 12 chances that H₂ or CH₄ reacts at a collision with a metal were 1.6 decades off, too high in 12, which passes (rev-vdW-DF2 was 1.0 decades off, too high in 10, and passes). The 43 full layers' densities were 27% off, which misses. On metals the outcome was right for 42 of 43 molecules that react on heating, and 18 of 27 that leave whole, which misses. Another 5 of its slowest cases hadn't ended. No rate was checked for a precursor of Mo, Ru or Hf, on a native oxide, or for any precursor on a layer. The SiO₂ slab isn't in its lowest form. The values here count from the slab as it was prepared, unless they say otherwise.", "definitions": "Energies are electronic ones, in eV, with no zero-point term. A binding energy, a top and a reaction energy count from the surface and the molecule apart, and are negative where they lie lower. A reaction's top is its highest saddle, or what stands in for one, and its products may lie higher still. Its barrier is that top above the whole molecule's bound state, as it's given. No barrier was searched between that state and the gas or a path's start, so the desorption barrier is taken as the binding's size. A reaction's values are those of the site where its path was followed, and its product may lie lower at another. A table of the fastest reaction's rates takes each method's own fastest at each temperature. But on a layer each reaction's way in from the gas was followed too, and gives the top where it's the harder step. A layer's loss counts from the intact layer, with any co-reactant apart. It's that of one of the better-held molecules, so a weaker one may go sooner, and the last ones later. A method that has no value for it is given r²SCAN+rVV10's in the fates. Those and the uptakes are a freshly dosed layer's, before any co-reactant. A star marks what is bound to the surface, and ·H a molecule or ligand that has taken up a hydrogen.", "rates": {"about": "Rates are by transition-state theory, from each named method's energies on r²SCAN+rVV10's structures, with a value for each temperature. The spread is the range of the methods' logarithms. rev-vdW-DF2 and optB88-vdW are close kin, so their agreement shows little. Gases are ideal, with their translation, rigid rotation, symmetry number and spin. Calculated vibrations are r²SCAN+rVV10's harmonic ones, of the whole molecule and of the surface's light atoms that it engages. A small imaginary one counts as real, and any under 50 cm⁻¹ is raised to that. Vibrations from the clean face are r²SCAN+rVV10's harmonic ones for the same sort of state without the inhibitor, so they leave out any entropy that crowding takes. Estimated vibrations come from a rule of ours, which turns a gas's rigid motions into soft vibrations and is fitted to calculated ones, so their prefactors are only typical ones. On 919 calculated states, most of them outside that fit, it misses the free energy's thermal part by 12% on average (about 13-fold in a rate at 280 °C), and by far more with bulky ligands, so it's shifted to match a like calculated state where there is one. Every site is taken to cover 0.2 nm², to match the calculated one, to ignore its neighbours and to trap each molecule that strikes it while it's empty. Desorption follows from that by detailed balance. “At once” marks a constant over kT/h, about 10¹³ s⁻¹, where this theory fails and no spread is given. A reaction's rate is how fast an unreacted site is converted for good, if that were its only reaction. A product can fall back until its by-product leaves, or until a further step uses it up, which is assumed to take a second. Only the time that a site spends unreacted is counted, so a rate can exceed that step's. A layer's group that leaves as a molecule counts as lost only once it's in the gas. An H atom that splits off an arriving molecule on a metal is assumed not to return. The rate includes the wait for a molecule, so it can't exceed the collisions, and methods that all reach that limit may still differ on the barrier. Tunnelling, other conformers and a weakly bound molecule's free gliding are left out, so the spread isn't the whole error. These are single steps on an ideal face, and not rates of growth.", "celsius": [150, 250, 350], "pressures_Pa": {"inhibitor": 100, "co-reactant": 100}}, "surfaces": {"Cl-covered Cu": {"is": "Cu(100), with half a layer of Cl in fourfold hollows (c(2×2))", "work_function_eV": {"r²SCAN+rVV10": 5.36}}, "SiO₂": {"is": "amorphous SiO₂ with 4.1 OH per nm²", "note": "This is one patch of 1.5 nm² of one glass, whose sites differ from each other and from other patches'. It has strained small rings, and hollows about 5 Å deep.", "slab's_band_edges_from_the_vacuum_eV": {"r²SCAN+rVV10": {"highest_filled": -8.15, "lowest_empty": -1.93}, "HSE06-D3(BJ)": {"highest_filled": -9.09, "lowest_empty": -1.75}}}}, "precursor_on_the_clean_surfaces": {"Cl-covered Cu": {"cell": "1.01 nm², 72 atoms before the gas, 4×4 k-points and 510 eV", "whole_molecule": {"held_by": "no bond or hydrogen bond, going by distances", "shortest_distances_Å": {"its Hf to the face's Cl": 3.55}, "bader_charge_of_the_bound_molecule_e": 0.0, "binding_energy_eV": {"r²SCAN+rVV10": -0.45, "rev-vdW-DF2": -0.37, "optB88-vdW": -0.53, "spread": "0.16 eV (36%)"}, "vibrations": "calculated", "desorption": {"log10_prefactor_per_second_at_250_C": 16.1, "log10_rate_constant_per_second": {"r²SCAN+rVV10": [12.0, 12.8, "at once"], "rev-vdW-DF2": ["at once", "at once", "at once"], "optB88-vdW": [11.1, 12.1, 12.7]}}}, "fastest_reaction_by_r²SCAN+rVV10_at_250_C": {"equation": "HfCl₄ → HfCl₄, which only trades Cl with the face, and is left with no bond to it (one of its paths)", "doubts": ["Some of these results are doubtful; see the notes after them."], "sort": "scission of its Hf–Cl bond", "lengths_at_its_top_Å": {"Hf–Cl, parting": 2.51}, "bader_charge_of_the_gas's_atoms_at_its_end_e": 0.03, "barrier_eV": {"r²SCAN+rVV10": 1.07, "rev-vdW-DF2": 1.1, "optB88-vdW": 1.12, "spread": "0.05 eV (5%)"}, "top_eV": {"r²SCAN+rVV10": 0.61, "rev-vdW-DF2": 0.73, "optB88-vdW": 0.59, "spread": "0.14 eV (23%)"}, "reaction_energy_eV": {"r²SCAN+rVV10": -0.45, "rev-vdW-DF2": -0.37, "optB88-vdW": -0.53, "spread": "0.16 eV (36%)"}, "vibrations": "calculated", "log10_prefactor_per_second_at_250_C": 11.4, "notes_on_the_results": {"doubts": ["By r²SCAN+rVV10 at 250 °C its product mostly falls back, so its rate rests on the assumed further step, and would be higher if that is quicker.", "Its product is a neutral HfCl₄ with no bond to the face, which could desorb. That wasn't calculated, so its rate isn't that of anything's staying, and leaves out any escape before that product falls back."]}}, "other_reactions": [{"equation": "HfCl₄ → HfCl₄, which only trades Cl with the face, and is left with no bond to it (one of its paths)", "doubts": ["Some of these results are doubtful; see the notes after them."], "r²SCAN+rVV10": {"top_eV": 0.61, "reaction_energy_eV": -0.45}, "notes_on_the_results": {"doubts": ["At 250 °C its product mostly falls back.", "Its product is a neutral HfCl₄ with no bond to the face, which could desorb. That wasn't calculated, so its rate isn't that of anything's staying, and leaves out any escape before that product falls back."]}}]}, "SiO₂": {"cell": "1.45 nm², 101 atoms before the gas, 1×1 k-points and 540 eV", "whole_molecule": {"held_by": "2 bonds between its Hf and the face's O and 2 hydrogen bonds between its Cl and the face's H", "shortest_distances_Å": {"its Hf to the face's O": 2.32, "its Cl to the face's H": 2.36}, "its_most_stretched_bond": "Hf–Cl, by 6%", "bader_charge_of_the_bound_molecule_e": -0.04, "binding_energy_eV": {"r²SCAN+rVV10": -1.32, "rev-vdW-DF2": -1.03, "optB88-vdW": -1.28, "HSE06-D3(BJ)": -1.36, "ωB97M-V": -1.44, "spread": "0.41 eV (31%)"}, "vibrations": "calculated", "desorption": {"log10_prefactor_per_second_at_250_C": 17.4, "log10_rate_constant_per_second": {"r²SCAN+rVV10": [3.0, 5.7, 7.6], "rev-vdW-DF2": [6.4, 8.5, 9.9], "optB88-vdW": [3.5, 6.2, 8.0], "HSE06-D3(BJ)": [2.5, 5.4, 7.3], "ωB97M-V": [1.6, 4.6, 6.7], "spread": [4.8, 3.9, 3.2]}}}, "fastest_reaction_by_r²SCAN+rVV10_at_250_C": {"equation": "O–H* + HfCl₄ → O–HfCl₃* + HCl", "sort": "exchange of its Cl with the face's O–H", "lengths_at_its_top_Å": {"O–H, parting": 1.39, "H–Cl, forming": 1.43, "Hf–O, forming": 2.1}, "barrier_eV": {"r²SCAN+rVV10": 0.59, "rev-vdW-DF2": 0.57, "optB88-vdW": 0.59, "HSE06-D3(BJ)": 0.63, "ωB97M-V": 0.72, "spread": "0.15 eV (25%)"}, "top_eV": {"r²SCAN+rVV10": -0.73, "rev-vdW-DF2": -0.47, "optB88-vdW": -0.69, "HSE06-D3(BJ)": -0.73, "ωB97M-V": -0.72, "spread": "0.26 eV (36%)"}, "reaction_energy_with_the_by_product_in_the_gas_eV": {"r²SCAN+rVV10": -0.56, "rev-vdW-DF2": -0.43, "optB88-vdW": -0.59, "HSE06-D3(BJ)": -0.66, "ωB97M-V": -0.67, "spread": "0.24 eV (43%)"}, "desorption_barrier_of_the_by_product_eV": {"r²SCAN+rVV10": 0.5, "rev-vdW-DF2": 0.4, "optB88-vdW": 0.49, "HSE06-D3(BJ)": 0.43, "ωB97M-V": 0.49, "spread": "0.10 eV (20%)"}, "vibrations": "calculated", "log10_prefactor_per_second_at_250_C": 12.5}}}, "inhibitor_on_the_clean_surfaces": {"Cl-covered Cu": {"cell": "1.01 nm², 72 atoms before the gas, 4×4 k-points and 510 eV", "whole_molecule": {"held_by": "no bond or hydrogen bond, going by distances", "shortest_distances_Å": {"its N to the face's Cl": 3.16}, "bader_charge_of_the_bound_molecule_e": 0.12, "binding_energy_eV": {"r²SCAN+rVV10": -0.58, "rev-vdW-DF2": -0.55, "optB88-vdW": -0.76, "spread": "0.21 eV (36%)"}, "vibrations": "calculated", "desorption": {"log10_prefactor_per_second_at_250_C": 16.9, "log10_rate_constant_per_second": {"r²SCAN+rVV10": [11.1, 12.3, 13.0], "rev-vdW-DF2": [11.5, 12.6, "at once"], "optB88-vdW": [9.1, 10.6, 11.6], "spread": [2.4, 2.0, null]}}}, "fastest_reaction_by_r²SCAN+rVV10_at_250_C": {"equation": "SiMe₃(NMe₂) → C₅H₁₄NSi* + H*, by C–H scission, on the face's metal atoms", "doubts": ["Some of these results are doubtful; see the notes after them."], "sort": "scission of one of its C–H bonds on the face's metal atoms", "lengths_at_its_top_Å": {"C–H, parting": 1.81}, "bader_charge_of_the_gas's_atoms_at_its_end_e": 0.45, "barrier_eV": {"r²SCAN+rVV10": 1.56, "rev-vdW-DF2": 1.51, "optB88-vdW": 1.53, "spread": "0.05 eV (3%)"}, "top_eV": {"r²SCAN+rVV10": 0.98, "rev-vdW-DF2": 0.96, "optB88-vdW": 0.77, "spread": "0.21 eV (21%)"}, "reaction_energy_eV": {"r²SCAN+rVV10": 0.21, "rev-vdW-DF2": 0.23, "optB88-vdW": 0.05, "spread": "0.18 eV (86%)"}, "vibrations": "calculated", "log10_prefactor_per_second_at_250_C": 11.4, "notes_on_the_results": {"doubts": ["By r²SCAN+rVV10 at 250 °C its H could return within a second, so its rate holds only if that H is carried off."]}}, "log10_rate_of_the_fastest_reaction_per_site_per_second": {"r²SCAN+rVV10": [-11.7, -9.6, -8.1], "rev-vdW-DF2": [-11.5, -9.4], "optB88-vdW": [-9.2, -7.5, -6.4]}, "other_reactions": [{"equation": "SiMe₃(NMe₂) → C₅H₁₄NSi* + H*, by C–H scission, with the H going to the face's Cl", "doubts": ["Some of these results are doubtful; see the notes after them."], "r²SCAN+rVV10": {"top_eV": 1.62, "reaction_energy_eV": 0.99}, "notes_on_the_results": {"doubts": ["At 250 °C its product mostly falls back.", "Its reaction energy is that of a lower form of the product, to which no way was calculated."]}}]}, "SiO₂": {"cell": "1.45 nm², 101 atoms before the gas, 1×1 k-points and 540 eV", "whole_molecule": {"held_by": "1 hydrogen bond between its N and the face's H", "shortest_distances_Å": {"its N to the face's H": 1.61}, "its_most_stretched_bond": "Si–N, by 3%", "bader_charge_of_the_bound_molecule_e": 0.12, "binding_energy_eV": {"r²SCAN+rVV10": -1.08, "rev-vdW-DF2": -1.06, "optB88-vdW": -1.3, "HSE06-D3(BJ)": -1.18, "ωB97M-V": -1.06, "spread": "0.24 eV (22%)"}, "vibrations": "calculated", "desorption": {"log10_prefactor_per_second_at_250_C": 18.4, "log10_rate_constant_per_second": {"r²SCAN+rVV10": [6.5, 8.8, 10.3], "rev-vdW-DF2": [9.0, 10.5], "optB88-vdW": [4.0, 6.7, 8.6], "HSE06-D3(BJ)": [5.4, 9.6], "ωB97M-V": [6.9, 9.1, 10.6]}}}, "fastest_reaction_by_r²SCAN+rVV10_at_250_C": {"equation": "O–H* + SiMe₃(NMe₂) → O–SiMe₃* + HNMe₂", "doubts": ["Some of these results are doubtful; see the notes after them."], "sort": "exchange of its NMe₂ with the face's O–H", "lengths_at_its_top_Å": {"O–H, parting": 2.16, "H–N, forming": 1.02, "Si–O, forming": 1.93}, "barrier_eV": {"r²SCAN+rVV10": 0.45, "rev-vdW-DF2": 0.48, "optB88-vdW": 0.43, "HSE06-D3(BJ)": 0.54, "ωB97M-V": 0.38, "spread": "0.16 eV (36%)"}, "top_eV": {"r²SCAN+rVV10": -0.64, "rev-vdW-DF2": -0.59, "optB88-vdW": -0.87, "HSE06-D3(BJ)": -0.64, "ωB97M-V": -0.68, "spread": "0.28 eV (44%)"}, "reaction_energy_with_the_by_product_in_the_gas_eV": {"r²SCAN+rVV10": -0.99, "rev-vdW-DF2": -0.92, "optB88-vdW": -1.02, "HSE06-D3(BJ)": -1.01, "ωB97M-V": -1.0, "spread": "0.10 eV (10%)"}, "desorption_barrier_of_the_by_product_eV": {"r²SCAN+rVV10": 0.51, "rev-vdW-DF2": 0.47, "optB88-vdW": 0.66, "HSE06-D3(BJ)": 0.54, "ωB97M-V": 0.54, "spread": "0.19 eV (37%)"}, "vibrations": "calculated", "log10_prefactor_per_second_at_250_C": 12.1, "notes_on_the_results": {"doubts": ["An approximate top stands in for its transition state, so its rate is rough.", "Its top is a saddle that a separate search of ours found, and wasn't converged again here."]}}, "log10_rate_of_the_fastest_reaction_per_site_per_second": {"r²SCAN+rVV10": [4.4, 3.3, 2.6], "rev-vdW-DF2": [3.8, 2.8, 2.2], "optB88-vdW": [5.2, 5.1, 4.4], "HSE06-D3(BJ)": [4.1, 3.3, 2.6], "ωB97M-V": [4.8, 3.7, 2.9], "spread": [1.4, 2.3, 2.2]}}}, "inhibitor_layers": {"Cl-covered Cu": {"no_layer": "No layer was built, since by r²SCAN+rVV10 the whole molecule leaves within a second even at 100 °C, and no reaction that was found would leave a lasting product within an hour at 1 kPa and up to 400 °C."}, "SiO₂": {"form": "a layer of SiC₃H₉ from SiMe₃(NMe₂), held by Si–O bonds, in place of some of the face's H (SiMe₃(NMe₂) + H* → SiC₃H₉* + C₂H₇N)", "molecules_in_the_cell": 4, "molecules_per_nm2": 2.8, "height_Å": 3.1, "bonds_to_the_face": {"Si–O": {"for_each_molecule": 1.0, "mean_Å": 1.67}}, "share_of_the_face_hidden_from_above": 0.79, "widest_opening_from_above_Å": 3.2, "widest_opening_with_one_missing_Å": 5.1, "face's_protons_left_in_the_cell": {"O–H": 2}, "energy_of_adding_the_first_eV": {"r²SCAN+rVV10": -1.06, "rev-vdW-DF2": -0.97, "optB88-vdW": -1.11, "HSE06-D3(BJ)": -1.12, "ωB97M-V": -1.06, "spread": "0.15 eV (14%)"}, "loss_by_heat": {"equation": "C₃H₉OSi* + H* → C₃H₁₀OSi", "doubts": ["Some of these results are doubtful; see the notes after them."], "top_eV": {"r²SCAN+rVV10": 1.49, "rev-vdW-DF2": 1.39, "optB88-vdW": 1.46, "HSE06-D3(BJ)": 1.59, "ωB97M-V": 1.52, "spread": "0.20 eV (13%)"}, "reaction_energy_with_the_by_product_in_the_gas_eV": {"r²SCAN+rVV10": 2.16, "rev-vdW-DF2": 1.95, "optB88-vdW": 2.21, "HSE06-D3(BJ)": 2.31, "ωB97M-V": 2.17, "spread": "0.36 eV (17%)"}, "vibrations": "calculated and estimated", "log10_rate_per_molecule_per_second": {"r²SCAN+rVV10": [-5.6, -1.4, 1.1], "rev-vdW-DF2": [-3.7, -0.4, 1.9], "optB88-vdW": [-6.0, -1.5, 1.2], "HSE06-D3(BJ)": [-7.2, -2.5, 0.2], "ωB97M-V": [-5.7, -1.7, 0.8], "spread": [3.5, 2.1, 1.7]}, "notes_on_the_results": {"doubts": ["Its top has no imaginary vibration among the atoms that were moved, so it's very flat, or needs more of the face to move.", "A path with a saddle 0.28 eV lower was passed over, for its poorer product or its other stages.", "The step C₃H₉OSi* + H* → C₃H₁₀OSi uses up a cell's 2 remaining acidic H, so by itself it can take at most 2 of its 4 molecules, and only thins the layer.", "The layer is crowded, in that its weakest molecule gains 0.4 eV less than a lone one in r²SCAN+rVV10. Any one molecule's loss can relieve that, so a fast loss may only thin the layer."]}}, "loss_by_H₂O": {"equation": "C₃H₉Si* + H₂O → C₃H₁₀OSi + H*", "doubts": ["Some of these results are doubtful; see the notes after them."], "top_eV": {"rev-vdW-DF2": 1.15, "ωB97M-V": 1.22}, "reaction_energy_with_the_by_product_in_the_gas_eV": {"rev-vdW-DF2": 0.29, "optB88-vdW": 0.51, "HSE06-D3(BJ)": 0.46, "ωB97M-V": 0.45}, "vibrations": "calculated", "log10_rate_per_molecule_per_second": {"rev-vdW-DF2": [-12.5, -9.8], "HSE06-D3(BJ)": [-14.0, -11.0, -9.0], "ωB97M-V": [-13.4, -10.5, -8.6]}, "notes_on_the_results": {"doubts": ["The layer is crowded, in that its weakest molecule gains 0.4 eV less than a lone one in r²SCAN+rVV10. Any one molecule's loss can relieve that, so a fast loss may only thin the layer."]}}}}, "precursor_on_a_full_layer": {"SiO₂": {"note": "These take the layer as given, though r²SCAN+rVV10 doesn't show it to stay at 350 °C.", "cell": "1.45 nm², with 149 atoms in the slab and its layer, 1×1 k-points and a cutoff of 540 eV", "whole_molecule": {"held_by": "no bond or hydrogen bond, going by distances", "shortest_distances_Å": {"its Hf to an inhibitor's C": 2.93}, "height_of_its_Hf_above_the_undisturbed_layer's_highest_heavy_atom_Å": 0.3, "bader_charge_of_the_bound_molecule_e": -0.02, "binding_energy_eV": {"r²SCAN+rVV10": -0.53, "rev-vdW-DF2": -0.39, "optB88-vdW": -0.66, "HSE06-D3(BJ)": -0.67, "ωB97M-V": -0.62, "spread": "0.28 eV (53%)"}, "vibrations": "estimated", "desorption": {"log10_prefactor_per_second_at_250_C": 16.5, "log10_rate_constant_per_second": {"r²SCAN+rVV10": [11.5, 12.5, 13.1], "rev-vdW-DF2": ["at once", "at once", "at once"], "optB88-vdW": [11.3, 12.1], "HSE06-D3(BJ)": [9.8, 11.1, 12.0], "ωB97M-V": [10.4, 11.6, 12.4]}}}, "fastest_reaction_by_r²SCAN+rVV10_at_250_C": {"equation": "O–H* + HfCl₄ → O–HfCl₃* + HCl", "doubts": ["Some of these results are doubtful; see the notes after them."], "sort": "exchange of its Cl with the face's O–H", "lengths_at_its_top_Å": {"O–H, parting": 1.55, "H–Cl, forming": 1.36, "Hf–O, forming": 2.05}, "vibrations": "calculated and from the clean face and estimated", "log10_prefactor_per_second_at_250_C": 11.6, "notes_on_the_results": {"doubts": ["Its product is a lower form that another search met, perhaps at another place, and no path to that form was searched."]}}, "other_reactions": [{"equation": "O–[C₃H₉Si]* + HfCl₄ → O–HfCl₃* + [C₃H₉Si]Cl, where the inhibitor's group is in square brackets", "doubts": ["Some of these results are doubtful; see the notes after them."], "notes_on_the_results": {"doubts": ["Its saddle wasn't followed down to the reactants and the products.", "Its product is a lower form that another search met, perhaps at another place, and no path to that form was searched."]}}]}}, "precursor_on_a_layer_with_one_molecule_missing": {"SiO₂": {"note": "These take the layer as given, though r²SCAN+rVV10 doesn't show it to stay at 350 °C.", "cell": "1.45 nm², with 137 atoms in the slab and its layer, 1×1 k-points and a cutoff of 540 eV", "whole_molecule": {"held_by": "bonding of its Hf to the face's O", "shortest_distances_Å": {"its Hf to the face's O": 2.35}, "height_of_its_Hf_above_the_undisturbed_layer's_highest_heavy_atom_Å": -0.4, "bader_charge_of_the_bound_molecule_e": -0.06, "binding_energy_eV": {"r²SCAN+rVV10": -0.91, "rev-vdW-DF2": -0.67, "optB88-vdW": -0.95, "HSE06-D3(BJ)": -0.96, "ωB97M-V": -1.04, "spread": "0.37 eV (41%)"}, "vibrations": "estimated", "desorption": {"log10_prefactor_per_second_at_250_C": 17.4, "log10_rate_constant_per_second": {"r²SCAN+rVV10": [6.4, 8.5, 9.9], "rev-vdW-DF2": [9.2, 10.8, 11.9], "optB88-vdW": [5.9, 8.1, 9.6], "HSE06-D3(BJ)": [5.8, 8.0], "ωB97M-V": [4.8, 7.2, 8.8]}}}, "fastest_reaction_by_r²SCAN+rVV10_at_250_C": {"equation": "O–H* + HfCl₄ → O–HfCl₃* + HCl", "sort": "exchange of its Cl with the face's O–H", "lengths_at_its_top_Å": {"O–H, parting": 1.37, "H–Cl, forming": 1.45, "Hf–O, forming": 2.12}, "barrier_eV": {"r²SCAN+rVV10": 0.69, "rev-vdW-DF2": 0.6, "optB88-vdW": 0.62, "HSE06-D3(BJ)": 0.71, "ωB97M-V": 0.82, "spread": "0.22 eV (32%)"}, "top_eV": {"r²SCAN+rVV10": -0.22, "rev-vdW-DF2": -0.07, "optB88-vdW": -0.33, "HSE06-D3(BJ)": -0.25, "ωB97M-V": -0.23, "spread": "0.26 eV (118%)"}, "desorption_barrier_of_the_by_product_eV": {"r²SCAN+rVV10": 0.49, "rev-vdW-DF2": 0.39, "optB88-vdW": 0.46, "HSE06-D3(BJ)": 0.42, "ωB97M-V": 0.45, "spread": "0.10 eV (20%)"}, "vibrations": "calculated and from the clean face and estimated", "log10_prefactor_per_second_at_250_C": 13.1}, "log10_rate_of_the_fastest_reaction_per_site_per_second": {"r²SCAN+rVV10": [2.7, 2.1, 1.7], "rev-vdW-DF2": [1.0, 0.7, 0.6], "optB88-vdW": [3.8, 3.1, 2.6], "HSE06-D3(BJ)": [3.1, 2.5, 2.0], "ωB97M-V": [2.8, 2.2, 1.8], "spread": [2.8, 2.4, 2.0]}, "other_reactions": [{"equation": "O–[C₃H₉Si]* + HfCl₄ → O–HfCl₃* + [C₃H₉Si]Cl, where the inhibitor's group is in square brackets", "r²SCAN+rVV10": {"top_eV": 0.65}}]}}, "comparison": {"about": "These are calculated steps on ideal slabs, and no forecast of whether or where a film grows, even where the methods agree. A rule that we built on such steps called 22 of 50 published cases of selective deposition rightly (44%), where always saying “no selectivity” gets 25. What follows comes from the same states as the rates above. The precursor's uptake is how often an empty site gains it for at least a second. Where the bound molecule stays that long, every collision is assumed to count, less any that a calculated saddle before that state turns back. Otherwise it's the collisions times the chance of its likeliest reaction that leaves its central atom there. It has a range where a product can fall back or carry that atom off, or where the whole molecule, if it ignored its neighbours, would fill most sites but leaves within a second, as the further step that uses that state up takes a second or no time. Where r²SCAN+rVV10 has a by-product leave within that second, its calculated exit is the further step, and gives no range. By our own criterion the inhibitor stays where a lone molecule takes the layer's form within 100 s at 100 Pa, and then can't return to the gas within a second. A form that loses an H to a metal, or an acidic one to a bare metallic nitride's N or a metal's adsorbed O (whose hop to the metal is assumed), stays instead unless it's over 0.2 eV uphill in free energy, with that H adsorbed or gone as H₂ at 0.1 Pa, and always where we lack the H's energy. The layer is then taken to be complete, unless heat removes one of its molecules, or takes one over the top of a scission on a metal (other than a β hydrogen's), within a second, which may only thin it, and the precursor then has no rate. Nor has it where a form that wouldn't last crosses such a top, or loses one of two fragments other than H, sooner than it returns to the gas. Otherwise, where no form stays the surface is taken to be clean, though a few molecules may still break there, and where only another form does, whose layer wasn't calculated, the precursor has no rate. A layer is full by our own cut-off on what a further molecule gains, and a missing molecule's site is as it was before the inhibitor came. Further bonds, cross-links and reactions of a molecule's leftover ligands are left out, and only a few sorts of loss were searched. A form that has given off a by-product is assumed not to return, though on a hydroxylated oxide it might, by taking a neighbouring OH's proton.", "the_inhibitor's_fate": {"Cl-covered Cu": {"r²SCAN+rVV10": ["doesn't stay", "doesn't stay", "doesn't stay"], "rev-vdW-DF2": ["doesn't stay", "doesn't stay", "doesn't stay"], "optB88-vdW": ["doesn't stay", "doesn't stay", "doesn't stay"]}, "SiO₂": {"r²SCAN+rVV10": ["stays", "stays", "is thinned by heat"], "rev-vdW-DF2": ["stays", "stays", "is thinned by heat"], "optB88-vdW": ["stays", "stays", "is thinned by heat"], "HSE06-D3(BJ)": ["stays", "stays", "is thinned by heat"], "ωB97M-V": ["stays", "stays", "is thinned by heat"]}}, "at_250_C": {"the inhibitor": "By r²SCAN+rVV10, on Cl-covered Cu the inhibitor doesn't stay, and on SiO₂ it stays. On SiO₂ the inhibitor's own barrier is rough, as its top is no saddle. On SiO₂ heat removes a better-held molecule of the layer in very roughly 10^1 s (C₃H₉OSi* + H* → C₃H₁₀OSi, +2.2 eV), but that uses up the acidic H, and so only thins it. What that leaves can differ from the calculated gap. On SiO₂ one more molecule would still lower the free energy, by about 0.5 eV. On SiO₂ our full layer is denser than most measured trimethylsilyl layers on silica, so a real one may block far less.", "without the inhibitor": "By r²SCAN+rVV10, on Cl-covered Cu the precursor soon desorbs, and has no reaction, as far as our few DFT runs show, that leaves its central atom there. On SiO₂ the precursor is taken up by reacting (O–H* + HfCl₄ → O–HfCl₃* + HCl), at about 10^4 s⁻¹."}}, "run_times": {"about": "Measured hours of all the calculations that this pair draws on, most of which other records share. A card is a GPU.", "programs": ["dft", "dft", "PET-MAD-S 1.6.0", "dft-python", "simple-dftd3 1.7"], "r²SCAN+rVV10": {"core_hours": 1195.38}, "rev-vdW-DF2": {"core_hours": 94.42}, "optB88-vdW": {"core_hours": 100.27}, "HSE06-D3(BJ)": {"core_hours": 7.78, "card_hours": 0.2}, "ωB97M-V": {"core_hours": 23.59, "card_hours": 0.39}, "searches, and other runs": {"core_hours": 352.2, "card_hours": 0.14}}}